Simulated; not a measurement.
{"formula": "Sr5Bi3", "space_group": "P6_3/mcm", "property": "shifts of the vibrations at Γ with pressure", "method": {"name": "harmonic modes at Γ, from force constants by displacements in r²SCAN+rVV10, in cells with 2% less and more volume, with the shape and atoms relaxed, in the same magnetic order", "program": "The DFT code, with our own scripts for the modes and their slopes", "known_error": "In our only test on a metal, Sb, the slope was nearly twice the measured one, while in 14 insulators without moments, half of 62 measured slopes, all under 10 cm⁻¹ per GPa, were met within 0.4."}, "notes": ["A Grüneisen parameter is −d ln ν/d ln V, and a slope is that times the frequency over the bulk modulus, both at zero pressure and 0 K.", "Under 50 cm⁻¹ neither a Grüneisen parameter nor a slope counts as a value, since a small error in the forces can change them much.", "In our tests, two codes' Grüneisen parameters differed by up to 0.15 for lines above 170 cm⁻¹, and mostly by up to 0.4 for those from 90 to 150, and none under 90 was compared. For a line near 90 cm⁻¹ that pressure softens fast, they were −5.9 and −4.4.", "In our tests on 20 non-magnetic metals in r²SCAN, 1.5 times the k-points along each axis changed the highest line's Grüneisen parameter by 3% or less in 18, and by 10 and 14% in the other two.", "The k-points can move a metal's low modes far: in our tests a denser mesh raised one by half in one metal, and made a large imaginary one real in another.", "The vibrations are calculated without spin–orbit coupling, which can shift them with such heavy atoms."], "caution": "Some of these results are doubtful; see the notes after them.", "values": {"highest_mode_slope_cm-1_per_GPa": 5.8, "highest_mode_gruneisen_parameter": 1.1, "least_gruneisen_parameter_of_modes_from_50_cm-1": 0.5, "modes": [{"frequency_cm-1": 27, "symmetry": "E1g", "allowed_in": "Raman", "gruneisen_parameter": null, "slope_cm-1_per_GPa": null, "kinetic_energy_and_motion": "Sr 83%, Bi 17%; stretches Sr–Bi"}, {"frequency_cm-1": 36, "symmetry": "A2u", "allowed_in": "infrared", "gruneisen_parameter": null, "slope_cm-1_per_GPa": null, "kinetic_energy_and_motion": "Sr 74%, Bi 26%; stretches Sr–Bi"}, {"frequency_cm-1": 43, "symmetry": "E2u", "allowed_in": "neither Raman nor infrared", "gruneisen_parameter": null, "slope_cm-1_per_GPa": null, "kinetic_energy_and_motion": "Bi 91%"}, {"frequency_cm-1": 55, "symmetry": "E1g", "allowed_in": "Raman", "gruneisen_parameter": 0.5, "slope_cm-1_per_GPa": 1.0, "kinetic_energy_and_motion": "Bi 65%, Sr 35%"}, {"frequency_cm-1": 58, "symmetry": "E2g", "allowed_in": "Raman", "gruneisen_parameter": 1.1, "slope_cm-1_per_GPa": 2.1, "kinetic_energy_and_motion": "Bi 71%, Sr 29%"}, {"frequency_cm-1": 62, "symmetry": "B1u", "allowed_in": "neither Raman nor infrared", "gruneisen_parameter": 0.8, "slope_cm-1_per_GPa": 1.7, "kinetic_energy_and_motion": "Bi 78%, Sr 22%"}, {"frequency_cm-1": 63, "symmetry": "A2g", "allowed_in": "neither Raman nor infrared", "gruneisen_parameter": 1.0, "slope_cm-1_per_GPa": 2.1, "kinetic_energy_and_motion": "Bi 87%"}, {"frequency_cm-1": 64, "symmetry": "E2u", "allowed_in": "neither Raman nor infrared", "gruneisen_parameter": 2.3, "slope_cm-1_per_GPa": 5.0, "kinetic_energy_and_motion": "Sr 92%"}, {"frequency_cm-1": 65, "symmetry": "B2g", "allowed_in": "neither Raman nor infrared", "gruneisen_parameter": 1.6, "slope_cm-1_per_GPa": 3.6, "kinetic_energy_and_motion": "Bi 100%"}, {"frequency_cm-1": 70, "symmetry": "E2g", "allowed_in": "Raman", "gruneisen_parameter": 1.1, "slope_cm-1_per_GPa": 2.5, "kinetic_energy_and_motion": "Sr 80%, Bi 20%"}, {"frequency_cm-1": 78, "symmetry": "E1u", "allowed_in": "infrared", "gruneisen_parameter": 0.8, "slope_cm-1_per_GPa": 2.1, "kinetic_energy_and_motion": "Bi 87%"}, {"frequency_cm-1": 78, "symmetry": "A1g", "allowed_in": "Raman", "gruneisen_parameter": 0.7, "slope_cm-1_per_GPa": 1.8, "kinetic_energy_and_motion": "Bi 91%"}, {"frequency_cm-1": 80, "symmetry": "B2g", "allowed_in": "neither Raman nor infrared", "gruneisen_parameter": 2.5, "slope_cm-1_per_GPa": 6.7, "kinetic_energy_and_motion": "Sr 100%"}, {"frequency_cm-1": 81, "symmetry": "B2u", "allowed_in": "neither Raman nor infrared", "gruneisen_parameter": 0.9, "slope_cm-1_per_GPa": 2.6, "kinetic_energy_and_motion": "Bi 88%"}, {"frequency_cm-1": 83, "symmetry": "B1g", "allowed_in": "neither Raman nor infrared", "gruneisen_parameter": 1.5, "slope_cm-1_per_GPa": 4.3, "kinetic_energy_and_motion": "Sr 100%"}, {"frequency_cm-1": 84, "symmetry": "E2g", "allowed_in": "Raman", "gruneisen_parameter": 1.4, "slope_cm-1_per_GPa": 4.1, "kinetic_energy_and_motion": "Bi 84%, Sr 16%"}, {"frequency_cm-1": 90, "symmetry": "E2u", "allowed_in": "neither Raman nor infrared", "gruneisen_parameter": 1.5, "slope_cm-1_per_GPa": 4.7, "kinetic_energy_and_motion": "Sr 100%; stretches Sr–Bi"}, {"frequency_cm-1": 91, "symmetry": "A2u", "allowed_in": "infrared", "gruneisen_parameter": 1.4, "slope_cm-1_per_GPa": 4.5, "kinetic_energy_and_motion": "Sr 85%, Bi 15%; stretches Sr–Bi"}, {"frequency_cm-1": 93, "symmetry": "E1g", "allowed_in": "Raman", "gruneisen_parameter": 1.8, "slope_cm-1_per_GPa": 5.8, "kinetic_energy_and_motion": "Sr 82%, Bi 18%; stretches Sr–Bi"}, {"frequency_cm-1": 97, "symmetry": "E1u", "allowed_in": "infrared", "gruneisen_parameter": 0.9, "slope_cm-1_per_GPa": 3.0, "kinetic_energy_and_motion": "Sr 78%, Bi 22%"}, {"frequency_cm-1": 106, "symmetry": "E1u", "allowed_in": "infrared", "gruneisen_parameter": 1.8, "slope_cm-1_per_GPa": 6.6, "kinetic_energy_and_motion": "Sr 80%, Bi 20%; stretches Sr–Bi"}, {"frequency_cm-1": 109, "symmetry": "B1u", "allowed_in": "neither Raman nor infrared", "gruneisen_parameter": 1.1, "slope_cm-1_per_GPa": 4.1, "kinetic_energy_and_motion": "Sr 79%, Bi 21%"}, {"frequency_cm-1": 112, "symmetry": "E2g", "allowed_in": "Raman", "gruneisen_parameter": 1.2, "slope_cm-1_per_GPa": 4.6, "kinetic_energy_and_motion": "Sr 82%, Bi 18%; stretches Sr–Bi"}, {"frequency_cm-1": 119, "symmetry": "A1g", "allowed_in": "Raman", "gruneisen_parameter": 0.9, "slope_cm-1_per_GPa": 3.8, "kinetic_energy_and_motion": "Sr 91%"}, {"frequency_cm-1": 121, "symmetry": "A2g", "allowed_in": "neither Raman nor infrared", "gruneisen_parameter": 1.3, "slope_cm-1_per_GPa": 5.5, "kinetic_energy_and_motion": "Sr 92%"}, {"frequency_cm-1": 132, "symmetry": "B2u", "allowed_in": "neither Raman nor infrared", "gruneisen_parameter": 1.4, "slope_cm-1_per_GPa": 6.3, "kinetic_energy_and_motion": "Sr 88%; stretches Sr–Bi"}, {"frequency_cm-1": 140, "symmetry": "E1u", "allowed_in": "infrared", "gruneisen_parameter": 1.2, "slope_cm-1_per_GPa": 5.7, "kinetic_energy_and_motion": "Sr 89%; stretches Sr–Bi"}, {"frequency_cm-1": 147, "symmetry": "E2g", "allowed_in": "Raman", "gruneisen_parameter": 1.1, "slope_cm-1_per_GPa": 5.7, "kinetic_energy_and_motion": "Sr 93%; stretches Sr–Bi"}, {"frequency_cm-1": 150, "symmetry": "A2g", "allowed_in": "neither Raman nor infrared", "gruneisen_parameter": 1.5, "slope_cm-1_per_GPa": 7.5, "kinetic_energy_and_motion": "Sr 94%; stretches Sr–Bi"}, {"frequency_cm-1": 155, "symmetry": "B1u", "allowed_in": "neither Raman nor infrared", "gruneisen_parameter": 1.1, "slope_cm-1_per_GPa": 5.8, "kinetic_energy_and_motion": "Sr 99%"}], "bulk_modulus_GPa": 30, "percent_change_of_axes_for_1_percent_of_volume": {"a": 0.22, "c": 0.56}}, "structure": {"cell": {"a": 9.672, "c": 7.479}, "sites": [["Sr", "4d", "1/3", "2/3", 0], ["Sr", "6g", 0.2518, 0, 0.25], ["Bi", "6g", 0.6097, 0, 0.25]], "relaxed_in": "r²SCAN+rVV10", "starting_structure": "a calculated one from the Materials Project"}, "ground_state": {"method": "r²SCAN+rVV10", "program": "dft", "energy_above_hull_meV_per_atom": 0, "magnetic_order": "ferromagnetic", "kind_of_order_is_decided_in_this_method": false}, "notes_on_the_results": {"notes": ["If it's really a metal, free electrons largely hide the infrared lines.", "A separate calculation of its harmonic spectrum, by frozen waves, found no imaginary mode at its own wavevectors.", "The remaining notes are on the crystal's structure and ground state.", "The magnetic order is undecided, since a rougher run with opposed spins, which are slight within the atomic spheres, ended near or below parallel spins and wasn't followed up. DFT often gives a metal weak moments that the real one lacks, so this one's may not be real."]}, "run_times": {"this_property": ["r²SCAN+rVV10 relaxation in a fixed cell, 5 runs (16 atoms, 175 k-points, spin-polarised): from 27 s (1 step) to 46 s (3 steps) on 16 vCPUs (AMD EPYC), summing to 3.1 min.", "r²SCAN+rVV10 finite-difference Γ-point phonons with their ground state, 3 runs (16 atoms, 175 k-points, spin-polarised): 8.8 to 12 min each on 16 vCPUs (AMD EPYC), summing to 32 min.", "Together these used 9.4 vCPU-hours."]}}